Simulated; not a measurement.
{"formula": "LiSnAsF6", "space_group": "P3", "property": "spin–orbit splittings at the band edges", "method": {"name": "r²SCAN with spin–orbit coupling", "program": "dft", "known_error": "In our tests on 11 semiconductors with no atom heavier than tellurium, r²SCAN's split-off energies were typically 5% under the measured ones (in Carrier and Wei, arXiv:cond-mat/0403409), while its gaps are usually too narrow, and its spin splittings have had only one test against measurement (Sakano et al., arXiv:1205.3005)."}, "notes": ["The bands, and so the gap, were made self-consistent with spin–orbit coupling, with no atom moved.", "Coordinates of k are in the reciprocal axes of the conventional cell.", "The remaining notes are on the crystal's structure and ground state.", "The gap of a halide in r²SCAN+rVV10 is typically 25 to 35% too narrow, by our tests."], "structure": {"cell": {"a": 5.619, "c": 4.859}, "sites": [["Li", "1a", 0, 0, 0], ["Sn", "1b", "1/3", "2/3", 0.4229], ["As", "1c", "2/3", "1/3", 0.9331], ["F", "3d", 0.0968, 0.7514, 0.1548], ["F", "3d", 0.3716, 0.1482, 0.7232]], "relaxed_in": "r²SCAN+rVV10", "starting_structure": "a calculated one from the Alexandria database"}, "values": {"r²SCAN_gap_without_the_coupling_eV": 4.39, "r²SCAN_gap_with_the_coupling_eV": 4.37, "valence_top_at": "near k = (0.33, 0.33, 0.33)", "conduction_bottom_at": "near k = (0.67, −0.33, 0.04)", "valence_spin_splitting_meV": 1, "conduction_spin_splitting_meV": 18}, "ground_state": {"method": "r²SCAN+rVV10", "program": "dft", "energy_above_hull_meV_per_atom": 106, "magnetic_order": "none"}, "notes_on_the_results": {"notes": ["Without the coupling, neither edge is a threefold level that lies clear of the other bands, so no split-off energy is given.", "Spins at the valence edge: the band's two branches lie within 1 meV of each other. The edge is a valley away from the k-points at which time reversal makes them meet, so it has no linear coefficient.", "Spins at the conduction edge: the band's two branches lie 18 meV apart, with their spins along [0 0 1]. The edge is a valley away from the k-points at which time reversal makes them meet, so it has no linear coefficient. Of such points the band comes nearest to the edge at M, 138 meV higher, near which its branches part by 2αk, with α of 0.14 eV Å roughly along [0 3 −1] and 0.06 across it."]}, "run_times": {"this_property": ["r²SCAN single point, 2 runs (9 atoms): 8 s (80 k-points) and 18 s (324 k-points) on 4 vCPUs (Intel Xeon).", "r²SCAN single point with band energies, 2 runs (9 atoms, 80 k-points): 10 s (bands at 24 k-points) and 23 s (bands at 106 k-points) on 4 vCPUs (Intel Xeon).", "r²SCAN+SOC single point with band energies (9 atoms, 80 k-points, with a search for the band edges over many further k-points): 13 s on 16 vCPUs (Intel Xeon).", "Together these used 7.4 vCPU-minutes."]}}